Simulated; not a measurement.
{"formula": "Cu2NiSiO5", "space_group": "C2/m", "property": "orbital make-up of the electronic states", "method": {"name": "r²SCAN+U (U = 2.4 eV on Ni), with Löwdin's projections of the states", "program": "our DFT code", "known_error": "In our tests on eleven compounds of Cr to Ni, VASP's U, which acts on other orbitals than our DFT code's, gave the d states 1 to 9 points more of the valence edge, in one made the lowest empty state another band's, and moved the d states' centre up by up to 0.4 eV and the anion's p down by up to 0.6 in the five where those were compared, while another choice of orbitals often changes a share by 10 to 60% of itself."}, "notes": ["Our DFT code projects the states on free atoms' orbitals, made orthogonal by Löwdin's method, and our own script averages over energy, so counts and shares are approximate.", "A shell's centre is the mean energy of the middle 80% of its filled states, over all its element's atoms, and its marks are the means around their 10% and 90% points. Its count includes its share of the bonds, so a formally empty shell has one too.", "What a shell has below the lowest energy that is counted, as in the 2s bands of N, O and F, is left out, so its count can be short.", "Energies are from the valence-band top, and states are counted down to −12 eV. A shell may have gaps between its marks, so its centre is a mean and needn't be a level. Weight in a distant band can pull a mark far out, and the centre too.", "The U lowers the filled states of the shell that it acts on and raises the empty ones, so these figures depend on its size.", "The shares of the highest filled and the lowest empty state are means over any states that are degenerate with them. Those within 0.3 eV can differ, since a flatter band nearby can outweigh that state.", "The rest of the states lies in shells that aren't named, such as most elements' outer s, or in no orbital, as between the atoms. Most metals' empty p shells aren't projected on, so their neighbours' counts and shares take in part of that weight.", "The remaining notes are on the crystal's structure and ground state.", "r²SCAN binds monovalent Cu in oxides too weakly against divalent Cu and the metal, by about 0.1 eV for each Cu atom in our test against measurement. So it makes Cu₂O unstable against CuO and Cu, though the real one is stable.", "r²SCAN+U can choose the wrong magnetic order, or give one to a crystal that really has none."], "caution": "The crystal's structure or ground state is in some doubt; see the notes after the results.", "structure": {"cell": {"a": 9.343, "b": 6.249, "c": 7.91, "beta": 118.78}, "sites": [["Cu", "4e", 0.25, 0.25, 0], ["Cu", "4i", 0.1122, 0, 0.1997], ["Ni", "4h", 0, 0.2624, 0.5], ["Si", "4i", 0.2719, 0, 0.648], ["O", "4i", 0.1048, 0, 0.4335], ["O", "4i", 0.1288, 0, 0.9702], ["O", "4i", 0.4353, 0, 0.6276], ["O", "8j", 0.2433, 0.2174, 0.7447]], "relaxed_in": "r²SCAN+U (U = 2.4 eV on Ni)", "starting_structure": "a calculated one from the Open Quantum Materials Database"}, "values": {"filled_shells": {"Cu 3d": {"electrons_per_atom": 9.2, "centre_eV": -2.38, "lower_mark_eV": -5.2, "upper_mark_eV": -0.9}, "Ni 3d": {"electrons_per_atom": 8.2, "centre_eV": -3.54, "lower_mark_eV": -6.2, "upper_mark_eV": -1.9}, "Si 3p": {"electrons_per_atom": 0.9, "centre_eV": -5.73, "lower_mark_eV": -7.1, "upper_mark_eV": -2.6}, "O 2p": {"electrons_per_atom": 5.2, "centre_eV": -4.34, "lower_mark_eV": -7.0, "upper_mark_eV": -1.4}}, "shares_within_0.3_eV_of_the_valence_band_top_percent": {"Cu 3d": 48, "O 2p": 46, "Ni 3d": 1, "the rest": 5}, "shares_within_0.3_eV_of_the_conduction_band_bottom_percent": {"Cu 3d": 62, "O 2p": 28, "Si 3p": 1, "Ni 3d": 1, "the rest": 8}, "shares_of_the_highest_filled_state_percent": {"O 2p": 48, "Cu 3d": 46, "Ni 3d": 1, "the rest": 5}, "shares_of_the_lowest_empty_state_percent": {"Cu 3d": 67, "O 2p": 24, "the rest": 8}}, "ground_state": {"method": "r²SCAN+U", "program": "our DFT code", "energy_above_hull_meV_per_atom": 42, "magnetic_order": "antiferromagnetic"}, "notes_on_the_results": {"notes": ["The remaining notes are on the crystal's structure and ground state.", "In its magnetic order, a distortion shifts atoms by up to 0.02 Å, which is averaged out in the structure that is given.", "The crystal has moments on Cu, which has no U, and in our tests on such compounds the gap in r²SCAN+U was typically a third of HSE06's."]}, "run_times": {"this_property": ["Our DFT code, r²SCAN+U single point with density of states (36 atoms, 48 k-points, 504-point k-mesh for the density of states, spin-polarised): 6.0 min on 16 vCPUs (AMD EPYC)."]}}